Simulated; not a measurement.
{"formula": "NbFeCoZn", "space_group": "F-43m", "property": "relaxed structure and formation energy", "method": {"name": "r²SCAN", "program": "dft", "known_error": "On magnetic metals in our tests, it missed measured formation enthalpies by 0.08 eV per atom and volumes by 2% on average. Its competing phases and elements may have used any of our builds. Put on one zero, their energies agreed within 0.13 meV per atom in nine of ten, but about one magnetic run in fifty ended in another state."}, "notes": ["A learned potential took the relaxation's first steps, and DFT finished it. No distortion of lower symmetry was looked for, except any that an order of spins or orbitals brings, so the crystal may be unstable against one.", "The hull is built from a list of measured and predicted phases of these elements, in the same method. Most of those were relaxed by a learned potential and then loosely by DFT, which in a few left the potential's cell as it was.", "In our tests the cohesive energies of 22 transition metals missed by 0.4 eV per atom on average, and a compound carries its elements' errors in proportion.", "The states at the Fermi level are averaged over about 0.1 eV.", "Our list of phases has no other structure of this formula, so none was compared.", "r²SCAN puts the magnetic metals Cr, Fe and Co too low in energy beside many of their compounds, so one that has been made can seem unstable, most of all where that element is among its competing phases. In our tests, the formation energies of CoSb, Co₂P, Zr₂Co, HfCo₂, FeGe, FeSi and Cr₃Si lay about 0.1 to 0.2 eV per atom above measured ones, but those of Pt's alloys with Cr or Fe (CrPt₃, FePt, FePt₃ and Fe₃Pt) lay about as far below.", "r²SCAN can give a metal moments that are too large, or that the real one lacks, and can choose the wrong order."], "caution": "Some of these results are doubtful; see the notes after them.", "values": {"formation_energy_eV_per_atom": -0.06, "energy_above_hull_meV_per_atom": 144, "cohesive_energy_eV_per_atom": 4.38, "band_gap_eV": 0.0, "states_at_fermi_level_per_eV_per_atom": 0.45, "unenhanced_sommerfeld_coefficient_mJ_per_K2_per_mol_of_atoms": 1.05, "density_g_per_cm3": 8.57, "volume_Å3_per_atom": 13.23, "magnetic_order": "antiferromagnetic", "kind_of_order_is_decided_in_this_method": true, "net_moment_μB_per_formula_unit": 0.0, "dimensions_of_bonding": 3, "is_polar": false, "nearest_neighbours_Å": {"Fe–Zn": 2.58, "Nb–Co": 2.58, "Nb–Fe": 2.58}, "neighbours": {"Nb": "4 Fe at 2.58 Å, 4 Co at 2.58 Å and 6 Zn at 2.98 Å", "Fe": "4 Zn at 2.58 Å, 4 Nb at 2.58 Å and 6 Co at 2.98 Å", "Co": "4 Nb at 2.58 Å, 4 Zn at 2.58 Å and 6 Fe at 2.98 Å", "Zn": "4 Fe at 2.58 Å, 4 Co at 2.58 Å and 6 Nb at 2.98 Å"}, "lowest_mixture_of_other_formulas": [{"formula": "FeCo", "space_group": "Pm-3m", "share_of_atoms": 0.5, "formation_energy_eV_per_atom": -0.219, "structure_is_from": "the Materials Project"}, {"formula": "Nb6Zn7", "space_group": "R-3m", "share_of_atoms": 0.464, "formation_energy_eV_per_atom": -0.204, "structure_is_from": "the Materials Project"}, {"formula": "Nb", "share_of_atoms": 0.036}], "energy_above_that_mixture_meV_per_atom": 144}, "structure": {"cell": {"a": 5.96}, "sites": [["Nb", "4a", 0, 0, 0], ["Fe", "4c", 0.25, 0.25, 0.25], ["Co", "4d", 0.75, 0.75, 0.75], ["Zn", "4b", 0.5, 0.5, 0.5]], "relaxed_in": "r²SCAN", "before_relaxation": {"source": "a calculated one from the Open Quantum Materials Database", "space_group": "F-43m", "cell": {"a": 5.903}, "sites": [["Nb", "4a", 0, 0, 0], ["Fe", "4c", 0.25, 0.25, 0.25], ["Co", "4d", 0.75, 0.75, 0.75], ["Zn", "4b", 0.5, 0.5, 0.5]]}}, "notes_on_the_results": {"notes": ["The formation energy is relative to bcc Nb, ferromagnetic bcc Fe, ferromagnetic fcc Co (lower in r²SCAN than its usual form) and hcp Zn.", "In its magnetic order, a distortion strains the crystal by up to 2.0%, which is averaged out in the structure that is given."]}, "run_times": {"relaxation_and_ground_state": ["The learned potential PET-OMat, first guess at the structure, which DFT may not use (4 atoms): 11 s on 4 vCPUs (AMD EPYC).", "r²SCAN single point, 3 runs (4 atoms, spin-polarised): from 15 s (9×9×9 k-mesh, light settings) to 29 s (6×6×6 k-mesh) on 4 vCPUs (AMD EPYC), summing to 62 s.", "r²SCAN relaxation, 2 runs (4 atoms, 9×9×9 k-mesh, spin-polarised): 13 s (5 steps) and 16 s (7 steps) on 4 vCPUs (AMD EPYC).", "r²SCAN relaxation, 3 runs (spin-polarised): from 15 s (4 atoms, 16×16×16 k-mesh, 4 steps) to 30 s (16 atoms, 200 k-points, 5 steps) on 16 vCPUs (AMD EPYC), summing to 60 s.", "r²SCAN single point, 13 runs: from 5 s (4 atoms, 1,024 k-points, light settings) to 45 s (8 atoms, 768 k-points, spin-polarised) on 4 vCPUs (AMD EPYC), summing to 4.5 min.", "r²SCAN single point, 4 runs (16 atoms, spin-polarised): from 5 s to 29 s (both of those: 256 k-points, light settings) on 16 vCPUs (AMD EPYC), summing to 76 s.", "r²SCAN single point with band energies (8 atoms, 768 k-points, bands at 207 k-points, spin-polarised): 23 s on 16 vCPUs (AMD EPYC).", "Together these used 67 vCPU-minutes."]}}